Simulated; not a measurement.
{"formula": "Ca3Pd2Al9", "space_group": "Immm", "property": "optical response and colour of a metal", "method": {"name": "r²SCAN", "program": "dft", "known_error": "In our tests on 21 metals, its reflectance near 633 nm missed the measured one by 4 percentage points in the median, but by 19 to 28 in copper, TiN and AuAl₂, and in an earlier test by 38 in VN."}, "notes": ["The spectrum is that of independent particles, without local fields or spin–orbit coupling. The free electrons' damping isn't calculated, but taken as 0.1 eV. The transitions between bands are smeared by 0.1 eV, and their lifetimes, which would smooth peaks and dips, are left out.", "A reflectance is a flat surface's at normal incidence, and the colour is that of its mirror reflection in daylight. They and ε are means over polarisations. The film is free-standing and has that mean ε, and the sunlight is AM1.5G. The sphere is far smaller than the wavelength, and a value for a range is a mean over photon energy.", "The lowest plasmon is taken as the first energy at which ε₁ rises through zero with an ε₂ under 2, or under 5 if that zero is sharp. The strongest peak of energy loss can lie far higher. Over 8 eV ε₁ often grazes zero, so the plasmon can be many eV wide, and another zero could have counted. Its energy hasn't been tested against measurement."], "values": {"unscreened_plasma_energy_of_free_electrons_eV": 3.93, "least_unscreened_plasma_energy_over_polarisations_eV": 3.69, "polarisation_of_plasmon_and_onset": "along a", "lowest_plasmon_eV": 14.06, "interband_onset_eV": null, "reflectance_percent": {"450 nm": 57, "550 nm": 57, "633 nm": 60, "650 nm": 60}, "permittivity_at_633_nm": {"ε1": -5.2, "ε2": 23}, "interband_ε2": {"0.5 eV": 33, "0.75 eV": 41, "1 eV": 39, "1.25 eV": 39, "1.5 eV": 30, "2 eV": 21, "3 eV": 14, "5 eV": 5.5}, "plasmonic_quality_−ε1/ε2_at_633_nm": 0.23, "colour_CIELAB": {"L*": 80, "a*": 2, "b*": 1, "C*": 2}, "sunlight_absorbed_by_an_opaque_piece_percent": 39, "daylight_through_a_10_nm_film_percent": 22, "width_of_hyperbolic_range_eV": 0.0, "absorption_of_a_small_sphere_in_water_um2_per_um3": {"400 to 700 nm": 15, "700 to 1350 nm": 4.4}, "mean_interband_ε2_from_800_to_2500_nm": 37}, "structure": {"cell": {"a": 4.349, "b": 9.939, "c": 12.486}, "sites": [["Ca", "2a", 0, 0, 0], ["Ca", "4i", 0, 0, 0.2995], ["Pd", "4h", 0, 0.1899, 0.5], ["Al", "2d", 0.5, 0, 0.5], ["Al", "8l", 0, 0.2827, 0.1281], ["Al", "8l", 0, 0.3621, 0.3439]], "relaxed_in": "r²SCAN", "starting_structure": "a calculated one from the Alexandria database"}, "ground_state": {"method": "r²SCAN", "program": "dft", "energy_above_hull_meV_per_atom": 66, "magnetic_order": "none"}, "notes_on_the_results": {"notes": ["The free electrons' plasma energy is 3.93 eV (4.2 along a, 3.7 along b and 3.8 along c). The plasmon is given for light polarised along a, where the crystal conducts best. That polarisation's ε₁ first rises through zero at 1.02 eV, but with an ε₂ of 36 that is too damped to count as a plasmon. The lowest zero that is sharp, or has little loss, is the plasmon at 14.06 eV.", "Up to 8 eV, the mean ε₂ of the transitions between bands has a local peak of 42 at 0.9 eV. For light polarised along a, the ε₂ of the transitions between bands is already over 1 at 0.3 eV, the lowest energy that is looked at, so no onset is given. A clear window, in which it stays under 1 just above the plasmon, is looked for only where the plasmon lies under 5 eV.", "At 633 nm, by axis, ε is −3.7 + 25i along a, −11 + 22i along b and −1.0 + 21i along c. Depending on the polarisation, it reflects 60% along a, 66% along b and 55% along c, a contrast of 11 points.", "The absorption of a small sphere of it in water has no strong, clear peak between 0.5 and 5 eV, but rises to 97 μm² per μm³ by 5 eV. The sphere's plasmon needs ε₁ near −3.5 and a small ε₂.", "From 0.55 eV to 1.29 eV, ε₁ is negative for one polarisation and positive for another, and that is the widest of several such stretches. But to count as hyperbolic it has to be larger in size than ε₂ in both, and no such range is 0.05 eV wide. Within that stretch it comes nearest at 1.00 eV, where ε is −0.53 + 36i along a, 27 + 42i along b and −11 + 43i along c."]}, "run_times": {"this_property": ["r²SCAN single point with independent-particle optics (14 atoms, 288 k-points, 144-point k-mesh for the optics, 151 bands, k·p interpolation between the k-points): 97 s on 16 vCPUs (Intel Xeon)."]}}